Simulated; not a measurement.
{"material": "amorphous Ta₇₁Ti₁₅Sc₁₄ oxide", "family": "amorphous high-κ oxides", "design": {"base": "Ta", "second": "Sc", "second_percent": 14, "third": "Ti", "third_percent": 15, "fourth": null, "fourth_percent": 0, "nitrogen": 0}, "nominal_atomic_percent": {"O": 69.56, "Sc": 4.26, "Ta": 21.61, "Ti": 4.57}, "method": "One cell of this glass, which learned potentials quenched from the melt and DFT then relaxed. One cell's values scatter about the glass's. Springs kept the hot anions from pairing. So fast a quench leaves more disorder than a real glass has, and the composition may really crystallise or unmix. VASP then calculated the cells in r²SCAN+rVV10 at one k-point, without spin. A cell counts as relaxed if no force is over 0.15 eV/Å. A learned potential proposes how the ions follow a strain or a field, and directions in which it slides are pinned. That can leave one cell's modulus a fifth too high. The moduli are Voigt's averages, an upper bound. Neighbours are counted within 1.32 times the cation's usual distance to its three nearest anions, and their means are over the cations. The mean bond length averages each kind of bond's median. The formation energy is from the elements' crystals and molecules, whose runs had their own cutoff and k-meshes, with no correction. The electrons' responses are plain r²SCAN's. The spectrum is of independent electrons on a finer mesh, with the empty bands raised by HSE06's shift. Tauc's line is fitted where α is 30,000 to 200,000 per cm, and no gap is given where it ends well below the cells' lowest transitions. The index is at 633 nm, from ε∞ in a finite field, with that spectrum's dispersion.", "check_against_measurements": {"summary": "Against measurements on dense films and bulk glasses of oxides and oxynitrides, this method's mean error, and its root-mean-square error in a change, were: density 1% low and 5% (45 cases); Young's modulus 18% low and 21% (29 cases); index 1% high and 3% (34 cases); dielectric constant κ 3% low and 37% (76 cases); Tauc gap 13% low and 23% (31 cases, and 1 with no value). Over amorphous materials of all sorts, they were 1% high and 2% for 50 bond lengths, and 1% high and 13% for 53 coordination numbers. No formation energy or thermal conductivity was compared.", "properties": {"density": {"bar": "met", "least_change_taken_as_resolved": "12%"}, "Young's modulus": {"bar": "missed, with an error in a change of 21% (23% among films), against a bar of 11% and 64% for predicting no change", "least_change_taken_as_resolved": "26%"}, "refractive index": {"bar": "missed, with an error in a change of 4.1% among films, against a bar of 3.5% and 19% for predicting no change", "least_change_taken_as_resolved": "7%"}, "dielectric constant κ": {"bar": "missed, with an error in a change of 37% (45% among films), against a bar of 15% and 90% for predicting no change", "least_change_taken_as_resolved": "57%"}, "Tauc gap": {"bar": "missed, with an error in a change of 23%, against a bar of 9% and 39% for predicting no change", "least_change_taken_as_resolved": "26%"}, "mean bond length": {"bar": "missed, with an error in a change of 2.7% among films, against a bar of 2% and 22% for predicting no change", "least_change_taken_as_resolved": "4%"}, "mean coordination number": {"bar": "missed, with an error in a change of 13% (15% among films), against a bar of 10% and 69% for predicting no change", "least_change_taken_as_resolved": "17%"}}}, "atoms_in_the_cell": {"O": 71, "Sc": 4, "Ta": 22, "Ti": 5}, "density_g_per_cm3": 6.69, "mean_coordination": 5.613, "mean_bond_length_angstrom": 1.987, "formation_energy_ev_per_atom": -3.145, "static_dielectric_constant": 17.694, "refractive_index": 2.118, "tauc_gap_ev": 4.682, "electronic_dielectric_constant": 4.301, "hse06_gap_between_levels_at_gamma_ev": 4.642, "failures": ["It gave no elastic constants. They came out unstable, which this method's noise can cause."], "structure_from_the_learned_potential": {"cubic_cell_side_angstrom": 11.238, "positions_angstrom": {"O": [[9.652, 8.857, 1.042], [5.544, 6.385, 4.258], [4.071, 7.207, 2.437], [8.283, 10.208, 3.241], [0.681, 7.469, 6.192], [3.783, 1.472, 8.92], [9.316, 1.89, 7.34], [9.894, 4.34, 8.792], [0.458, 2.966, 6.645], [7.205, 4.939, 9.729], [2.735, 3.011, 11.111], [3.775, 5.902, 11.134], [2.124, 10.926, 10.237], [7.663, 6.462, 6.286], [1.386, 5.556, 11.155], [0.992, 4.306, 4.54], [2.051, 8.117, 0.62], [7.711, 3.907, 6.628], [1.178, 2.393, 2.526], [3.019, 4.581, 2.081], [9.703, 6.358, 11.023], [8.377, 3.32, 1.381], [10.549, 3.691, 0.277], [10.971, 1.55, 4.422], [0.871, 1.094, 8.541], [8.762, 7.149, 8.463], [2.996, 9.128, 4.014], [1.836, 10.767, 1.79], [6.807, 10.071, 1.192], [10.411, 7.185, 3.654], [8.015, 7.422, 2.899], [6.701, 9.224, 7.223], [6.145, 7.448, 0.282], [4.583, 4.402, 9.438], [4.269, 10.71, 7.106], [7.105, 0.327, 6.002], [2.627, 5.848, 8.423], [5.777, 11.165, 10.111], [2.642, 6.398, 4.898], [2.283, 1.268, 6.418], [8.137, 0.954, 0.31], [9.922, 9.259, 7.378], [4.982, 5.038, 6.664], [4.699, 0.212, 4.464], [6.582, 1.506, 2.704], [4.285, 9.098, 10.401], [6.638, 1.977, 8.461], [1.763, 9.785, 7.766], [7.783, 9.1, 9.909], [3.851, 1.551, 2.37], [3.249, 2.844, 4.61], [6.182, 5.088, 1.122], [5.98, 2.54, 5.535], [9.54, 1.101, 2.351], [11.215, 0.778, 0.719], [1.863, 0.518, 4.049], [4.198, 10.109, 1.611], [5.572, 3.75, 3.255], [5.703, 2.563, 0.119], [1.03, 3.858, 9.225], [5.534, 8.999, 4.675], [4.127, 7.787, 6.52], [10.169, 1.666, 9.905], [10.208, 5.593, 5.5], [10.809, 9.897, 9.821], [10.949, 10.041, 3.267], [0.133, 7.356, 9.125], [5.516, 6.934, 8.967], [7.832, 4.997, 3.896], [8.777, 8.38, 5.196], [1.255, 6.463, 2.762]], "Sc": [[6.32, 4.65, 5.188], [9.622, 8.252, 10.287], [8.229, 5.263, 8.071], [6.246, 6.73, 2.32]], "Ta": [[10.876, 2.642, 8.285], [4.27, 6.342, 7.686], [2.719, 4.567, 9.987], [9.49, 8.823, 2.837], [0.205, 0.546, 2.745], [5.734, 5.728, 10.503], [4.07, 7.559, 4.55], [0.381, 8.495, 7.71], [8.29, 8.283, 7.014], [7.502, 2.029, 6.864], [6.602, 3.211, 1.614], [10.855, 5.087, 10.428], [4.842, 2.145, 4.046], [1.287, 2.413, 4.994], [8.784, 6.422, 4.592], [2.601, 6.408, 1.504], [5.68, 10.301, 5.981], [0.703, 6.152, 4.621], [2.906, 9.712, 0.25], [6.244, 9.371, 10.844], [3.25, 10.769, 3.169], [2.643, 0.307, 7.906]], "Ti": [[0.242, 0.214, 10.183], [7.785, 0.24, 2.021], [2.678, 2.879, 1.699], [5.388, 1.588, 9.78], [9.607, 1.973, 0.574]]}}, "structure_relaxed_by_dft": {"cubic_cell_side_angstrom": 11.118, "positions_angstrom": {"O": [[9.392, 8.853, 1.137], [5.516, 6.24, 4.155], [4.042, 7.129, 2.391], [8.17, 10.167, 3.384], [0.671, 7.394, 6.187], [3.701, 1.591, 8.745], [9.16, 1.912, 7.199], [9.758, 4.425, 8.619], [0.383, 2.967, 6.483], [7.248, 4.565, 9.83], [2.69, 2.941, 10.939], [3.835, 5.698, 11.049], [2.118, 10.91, 10.011], [7.565, 6.458, 6.281], [1.398, 5.481, 11.005], [0.961, 4.242, 4.386], [2.021, 7.975, 0.453], [7.385, 3.898, 6.746], [1.177, 2.335, 2.489], [2.97, 4.506, 2.068], [9.521, 6.342, 11.017], [8.545, 3.487, 1.607], [10.487, 3.711, 0.101], [10.841, 1.426, 4.303], [0.776, 1.133, 8.391], [8.644, 7.137, 8.488], [3.02, 8.978, 3.951], [1.833, 10.57, 1.639], [6.77, 9.952, 1.245], [10.305, 7.056, 3.642], [7.918, 7.292, 2.977], [6.63, 9.159, 7.209], [6.074, 7.345, 0.189], [4.524, 4.379, 9.148], [4.21, 10.638, 7.009], [7.019, 0.299, 5.916], [2.632, 5.997, 8.42], [5.45, 0.061, 10.324], [2.623, 6.313, 4.948], [2.192, 1.235, 6.286], [7.714, 1.496, 0.473], [9.882, 9.186, 7.404], [4.687, 4.916, 6.433], [4.68, 0.119, 4.321], [6.578, 1.477, 2.778], [4.212, 8.922, 10.043], [6.54, 1.776, 8.479], [1.768, 9.644, 7.737], [7.608, 9.202, 9.823], [3.863, 1.425, 2.23], [3.195, 2.776, 4.432], [6.35, 5.066, 1.202], [5.836, 2.455, 5.492], [9.454, 0.984, 2.186], [0.054, 0.906, 0.631], [1.898, 0.429, 3.909], [4.193, 9.834, 1.415], [5.567, 3.637, 3.123], [5.508, 2.92, 0.07], [1.038, 3.865, 8.988], [5.571, 8.829, 4.574], [4.252, 7.702, 6.506], [9.915, 1.651, 9.767], [10.145, 5.517, 5.553], [10.75, 9.732, 9.825], [10.887, 9.87, 3.247], [0.093, 7.109, 9.127], [5.871, 6.529, 8.752], [7.843, 4.764, 4.046], [8.774, 8.321, 5.182], [1.298, 6.47, 2.753]], "Sc": [[6.172, 4.529, 5.107], [9.404, 8.24, 10.287], [7.925, 5.288, 8.124], [6.17, 6.754, 2.236]], "Ta": [[10.69, 2.695, 8.121], [4.332, 6.19, 7.649], [2.671, 4.504, 9.8], [9.347, 8.739, 2.961], [0.245, 0.476, 2.621], [5.752, 5.461, 10.461], [4.08, 7.434, 4.549], [0.418, 8.337, 7.741], [8.232, 8.247, 6.995], [7.321, 1.997, 6.843], [6.759, 3.102, 1.548], [10.713, 5.242, 10.199], [4.812, 2.066, 3.923], [1.256, 2.354, 4.85], [8.698, 6.281, 4.632], [2.586, 6.327, 1.454], [5.618, 10.15, 5.893], [0.713, 6.08, 4.599], [2.855, 9.57, 0.063], [6.06, 9.31, 10.771], [3.271, 10.577, 3.016], [2.599, 0.331, 7.817]], "Ti": [[0.189, 0.272, 10.021], [7.7, 0.207, 2.063], [2.689, 2.815, 1.639], [5.221, 1.702, 9.768], [9.517, 2.147, 0.545]]}}, "run_times": ["melt and quench on the learned potential PET-MAD-S 1.6 (with VASP's single points, to correct its pressure), 6 runs (98 to 102 atoms): 6,770 to 7,524 s each on 4 vCPUs (AMD EPYC).", "r²SCAN+rVV10 relaxation in VASP, 6 runs (98 to 102 atoms): 574 to 3,068 s each on 16 vCPUs (AMD EPYC, Intel Xeon).", "r²SCAN response to a field in VASP, 4 runs (98 to 102 atoms): 1,944 to 3,205 s each on 16 vCPUs (AMD EPYC).", "r²SCAN+rVV10 force constants in VASP, 4 runs (98 to 102 atoms): 347 to 996 s each on 16 vCPUs (AMD EPYC, Intel Xeon).", "r²SCAN+rVV10 elastic constants in VASP, 5 runs (98 to 102 atoms): 1,116 to 1,763 s each on 16 vCPUs (AMD EPYC, Intel Xeon).", "HSE06 levels in VASP, 4 runs (98 to 102 atoms): 210 to 487 s each on 16 vCPUs (AMD EPYC, Intel Xeon).", "r²SCAN optical spectrum in VASP, 4 runs (98 to 102 atoms): 606 to 1,355 s each on 16 vCPUs (AMD EPYC, Intel Xeon).", "r²SCAN+rVV10 elastic constants in VASP, with no result: 2,416 s on 16 vCPUs (AMD EPYC)."]}